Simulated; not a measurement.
{"formula": "(NH4)2Fe(C2O4)Cl3·2H2O", "space_group": "P2_1/m", "property": "magnetic ordering temperature, exchange couplings and magnons", "method": {"name": "r²SCAN+U+rVV10 (U = 2.5 eV on Fe) fit to collinear orders' energies, with a classical Monte Carlo", "program": "The DFT code and UppASD 6.0.2", "known_error": "On oxides and fluorides with a U it was mostly too low, and came within a quarter of the measured ordering temperature for 7 of 9 in our first test but only 1 of 11 in a second, where it gave 0.1 to 2 times the measured one, and it was far too high for a ferromagnetic iodide."}, "notes": ["These values belong to the calculated collinear order, which may well not be the real one, and another order would have others.", "The couplings are from the energies of collinear orders, with the relaxed crystal held. 17 runs were made, in cells of up to 104 atoms. The k-meshes have 8 to 27 points.", "The model leaves out anisotropy, which can hold a collinear order against a small gain.", "The Curie–Weiss temperature is much rougher than an ordering temperature, and can have the wrong sign where couplings compete.", "A coupling's neighbours are the number of such pairs that an atom of its first site has, on average.", "With the same couplings, quantum spins S would have mean-field and Curie–Weiss temperatures (S + 1)/S times as large as these classical ones.", "With a U the couplings and magnons may still be too strong. Classical spins order too low, which can hide that in the temperature.", "The remaining notes are on the crystal's structure and ground state.", "In our tests on oxides, the gap in r²SCAN with a U missed measured ones by 0.5 eV on average, and was about as often too wide as too narrow.", "r²SCAN+U+rVV10 can choose the wrong magnetic order, or give one to a crystal that really has none."], "caution": "Some of these results are doubtful; see the notes after them.", "structure": {"cell": {"a": 8.801, "b": 7.416, "c": 9.122, "beta": 100.65}, "sites": [["N", "2e", 0.1567, 0.25, 0.4097], ["N", "2e", 0.5438, 0.25, 0.0734], ["H", "2e", 0.0662, 0.25, 0.4666], ["H", "2e", 0.2665, 0.25, 0.4789], ["H", "2e", 0.4655, 0.25, 0.6738], ["H", "2e", 0.5472, 0.25, 0.5381], ["H", "2e", 0.4491, 0.25, 0.1233], ["H", "2e", 0.5056, 0.25, 0.9606], ["H", "4f", 0.0654, 0.6407, 0.9009], ["H", "4f", -0.1517, 0.6382, 0.6569], ["H", "4f", 0.3919, 0.6351, 0.8934], ["Fe", "2e", 0.8802, 0.25, 0.8081], ["C", "4f", 0.1944, 0.1457, 0.8165], ["O", "2e", 0.4466, 0.25, 0.5663], ["O", "2e", 0.9439, 0.25, 0.0407], ["O", "4f", 0.062, 0.0718, 0.8133], ["O", "4f", 0.3183, 0.0679, 0.8213], ["Cl", "2e", 0.8355, 0.25, 0.5433], ["Cl", "4f", 0.2856, 0.5125, 0.1769]], "relaxed_in": "r²SCAN+U+rVV10 (U = 2.5 eV on Fe)", "starting_structure": "a measured one from the Crystallography Open Database"}, "values": {"neel_temperature_K": null, "mean_field_temperature_K": null, "curie_weiss_temperature_K": -7.3, "model_keeps_the_order": false, "magnon_bandwidth_meV": null, "mean_spins_with_what_they_induce_μB": {"Fe": 5.0}, "chief_couplings": [{"pair": "Fe–Fe", "distance_Å": 5.27, "neighbours": 2, "spins": "opposed", "J_meV": -0.59}, {"pair": "Fe–Fe", "distance_Å": 7.36, "neighbours": 2, "spins": "opposed", "J_meV": -0.03}, {"pair": "Fe–Fe", "distance_Å": 7.42, "neighbours": 2, "spins": "parallel", "J_meV": -0.31}, {"pair": "Fe–Fe", "distance_Å": 8.91, "neighbours": 2, "spins": "opposed", "J_meV": -0.01}]}, "ground_state": {"method": "r²SCAN+U+rVV10", "program": "dft", "energy_above_hull_meV_per_atom": 59, "magnetic_order": "antiferromagnetic"}, "notes_on_the_results": {"notes": ["They are fitted to E = −Σ J e·e over pairs of unit vectors, so a positive J favours parallel spins. There are 7 couplings, out to 9.1 Å, which take in those of longer bonds. Of the couplings, 3 are too small to tell from none, and taken as none. The fit misses the energies by 0.00 meV per spin, where those energies span 1.3 meV per spin.", "All of one atom's couplings add up to: Fe +0.64 meV. In such a sum each counts as positive where it favours this order. In the model, parallel spins lie 1.3 meV per spin above this order, with the structure held.", "Cooled in UppASD, the model ends in a spiral or canted state, 0.15 meV per spin below this order. That gain is 32.2% of the cooled state's energy. In that state the Fe–Fe pairs at 5.27 Å that are opposed in this order have a mean cosine of −0.50, and the Fe–Fe pairs at 7.42 Å that are parallel in this order have a mean cosine of −0.50.", "In a classical Monte Carlo (UppASD) the cooled state orders at 0.75 K, against 3.7 K in mean field. Since that state isn't the collinear order that was calculated, neither of its temperatures is given as a value. In one direction its order has next to no stiffness, since its layers or chains are hardly coupled or since couplings cancel, and a lone layer or chain of such spins never quite orders. So the Monte Carlo's figure is only an estimate: the temperature at which the order spreads across the finite sample that was simulated, or across one of its layers. Whether and where the real crystal orders would depend on its anisotropy and on quantum fluctuations, which are left out.", "The remaining notes are on the crystal's structure and ground state.", "The crystal's relaxation moved far from the starting structure."]}, "run_times": {"this_property": ["r²SCAN+U+rVV10 single point, 17 runs (spin-polarised): from 13 s (52 atoms, 3×3×3 k-mesh) to 49 s (104 atoms, 8 k-points) on 16 vCPUs (Intel Xeon), summing to 7.0 min.", "UppASD, classical Heisenberg Monte Carlo temperature scan with the model's ground state (2 spins and 8 couplings per cell, supercells of some thousands of spins): 19 s on 16 vCPUs (Intel Xeon).", "Together these used 1.9 vCPU-hours."]}}